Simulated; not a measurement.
{"formula": "AgZnVO4", "space_group": "I-4", "property": "point defect", "of": {"defect": "V on Zn's site"}, "method": {"name": "r²SCAN supercell at one k-point, searched from several starting structures in PBEsol, relaxed in VASP, given its energies by single points in our DFT code, corrected for its size, and set against HSE06's band edges", "program": "VASP 6.6.1 for the supercells' structures, with our DFT code for their energies, our DFT code for the band edges and the permittivity, and pydefect 0.10.1 for the correction", "known_error": "This sort of defect wasn't checked systematically, but donors' levels deeper than 0.1 eV were 0.4 eV from measured ones on average, and anion vacancies' 0.6 eV; formation energies were 0.5 eV off for Schottky and Frenkel pairs, nearly all in halides, and a like calculation of neutral oxygen vacancies was 0.8 eV off. All those tests but the oxygen vacancies' had VASP's energies for the supercells, and not our DFT code's. The cells weren't relaxed again in our DFT code, which would usually change the energies only slightly. A capture's relaxation and emission peak are more sensitive to that."}, "notes": ["Charges from +3 to −1 were calculated, in a supercell of 56 atoms whose images lie 10.2 Å apart. There, at one mean-value k-point, away from Γ, VASP relaxed 24 defect structures with PBEsol, and then, with r²SCAN, the best at each charge that the defect held. A relaxation stops, often at its first step in the second functional, once it is predicted to gain under 4 meV more in the first or 8 meV in the second, and that gain is counted. One that runs out of steps may have up to 50 meV left. The size correction (after Kumagai and Oba) uses a static permittivity of 7.2 to 9.7 by axis.", "Where V has a partly filled d or f shell, its levels are less sure, since r²SCAN misplaces such a shell.", "The remaining notes are on the crystal's structure and ground state.", "r²SCAN puts Cu's and Ag's filled d levels too high, so such a compound's gap is typically 0.8 to 1.5 eV too narrow, and can close."], "caution": "Some of these results are doubtful; see the notes after them.", "structure": {"cell": {"a": 5.113, "c": 8.162}, "sites": [["Ag", "2a", 0, 0, 0], ["Zn", "2b", 0, 0, 0.5], ["V", "2c", 0, 0.5, 0.25], ["O", "8g", 0.1582, 0.2746, 0.3704]], "relaxed_in": "r²SCAN", "starting_structure": "a calculated one from the Alexandria database"}, "values": {"host_band_gap_eV": 3.77, "stable_charges": [3, 2, 1, 0], "further_charges_may_be_stable": true, "transition_levels": [{"charges": "+3/+2", "above_valence_band_eV": 0.82, "below_conduction_band_eV": 2.94}, {"charges": "+2/+1", "above_valence_band_eV": 1.61, "below_conduction_band_eV": 2.15}, {"charges": "+1/0", "above_valence_band_eV": 2.98, "below_conduction_band_eV": 0.78}], "formation_energy_with_fermi_level_at_valence_band_top_eV": {"+3": -1.5, "+2": -0.68, "+1": 0.93, "0": 3.92}, "formation_energy_with_fermi_level_in_mid_gap_eV": 2.81, "growth_for_these_energies": {"chemical_potentials_from_elements_at_0_K_eV": {"V": -7.32, "Zn": -2.58}, "in_equilibrium_with": ["the phases into which the crystal would decompose, in its place", "elemental Ag", "solid Ag₃VO₄ from the Materials Project", "solid Zn₃V₂O₈ from the Materials Project", "solid Zn₂V₂O₇ from the Materials Project"]}, "unpaired_electrons": {"+3": 0, "+2": 1, "+1": 2, "0": 3}, "capture_of_a_carrier": {"charge_before": 2, "captures": "electron", "zero_phonon_line_eV": 2.15, "relaxation_energy_eV": 0.66, "mean_phonon_energy_meV": 73, "huang_rhys_factor": null, "classical_barrier_to_nonradiative_capture_eV": null, "emission_peak_if_radiative_eV": 1.49, "emission_width_at_300_K_eV": 0.55}}, "ground_state": {"method": "r²SCAN", "program": "our DFT code", "energy_above_hull_meV_per_atom": 19, "magnetic_order": "none"}, "notes_on_the_results": {"notes": ["Aligned by the mean electrostatic potential, HSE06's valence-band top lies 0.79 eV below r²SCAN's, and its conduction-band bottom 0.55 eV above r²SCAN's, whose gap is 2.43 eV with the supercell's settings. Unless it is said below, a deep level stays put while those edges move, so its depth changes by that edge's shift.", "The formation energies and levels are from single points in our DFT code with r²SCAN, at the same k-point, on the structures that VASP relaxed: the perfect cell's and the defect's at charges of +3, +2, +1, 0 and −1. The elements' energies are our DFT code's too, as the chemical potentials are. The structures, the spins, the orbitals that decide which states count and the relaxation that follows a capture are VASP's. So are r²SCAN's own gap and band edges above, and the energy by which the perfect crystal traps a carrier, which therefore compares only roughly with the energies here.", "It isn't clear whether one of its orbitals shifts with a band edge from r²SCAN to HSE06, which leaves its acceptor level (between 3.41 and 3.77 eV above the valence-band top) unsettled.", "At a charge of +3, it has 4 O at 1.73 Å, where Zn had 4 O at 1.94 Å. At a charge of +2, with one unpaired electron and 75% of the atoms' spin on one V, it has 4 O at 1.79 Å, where Zn had 4 O at 1.94 Å. At a charge of +1, with two unpaired electrons and 80% of the atoms' spin on one V, it has 4 O at 1.86 Å, where Zn had 4 O at 1.94 Å. At a charge of 0, with three unpaired electrons and 52% of the atoms' spin on one V, it has 4 O at 1.87 Å, where Zn had 4 O at 1.94 Å.", "By these energies the crystal can't form from O₂ at 1000 K and 1 bar (−1.10 eV for O), so, of the growths that its competing phases allow, the one that needs the least of that gas is taken, whether or not it is the best. These energies put the crystal 19 meV per atom above its competing phases of other formulas, which is within the functional's error, so it is taken as level with them, which narrows the chemical potentials' range or fixes them.", "At a charge of +2 the defect can capture an electron from the conduction-band bottom, which frees 2.15 eV. The atoms then move, by 2.7 amu^½ Å in mass-weighted distance, and give 0.66 eV to phonons, so the emission peaks at 1.49 eV. Of that relaxation, 0.23 eV is the correction for the cell's size, mostly for the ions' polarisation beyond it. The motion and its forces are only those within the cell. By the forces that set off that motion, the phonons' mean energy is 73 meV. That makes the band 0.52 eV wide at half its height in the cold, and 0.55 eV at 300 K. The classical barrier to capture and the Huang–Rhys factor are too sensitive to the small forces that were left on the initial structure to be given. Any error in HSE06's gap passes into these energies. Stiff modes rule the phonons' mean energy, so a Huang–Rhys factor made from it would be a lower bound. This isn't the light of a transition within V's own d or f shells, which wasn't calculated. The electron is taken from its band's edge, though by this method it first traps itself in this crystal, by 0.17 eV, which would lower the zero-phonon line by as much. In our tests in GaN, this method's emission peaks were 0.15 to 0.9 eV too low.", "These numbers aren't settled, and are only for information. With the Fermi level at the valence-band top, the formation energy came out at 7.88 eV at a charge of −1.", "With the Fermi level less than 0.50 eV above the valence-band top its energy is below zero, so it would form until it had pushed the Fermi level back.", "The size correction reaches 2.3 eV, so the energy at a charge of +3 is less sure. Only the nearest neighbours are listed, so longer bonds may be left out. In such a compound of V, HSE06's gap may be too wide as well as too narrow, and the levels' depths err with it. The edges' error also passes into the formation energies of charged states, and of those with a shallow or localised carrier."]}, "run_times": {"this_property": ["Our DFT code, r²SCAN single point (7 atoms, 5×5×5 k-mesh): 8 s on 4 vCPUs (Intel Xeon).", "Our DFT code, HSE06 single point with band energies (7 atoms, 5×5×5 k-mesh, bands at 3 k-points): 27 s on 16 vCPUs (AMD EPYC).", "Our DFT code, r²SCAN single point with band energies (7 atoms, 6×6×6 k-mesh, bands at 4 k-points): 11 s on 4 vCPUs (Intel Xeon).", "Our DFT code, r²SCAN DFPT Γ-point phonons, permittivity and Born charges with their ground state (7 atoms, 128 k-points, further k-points of its own for the field's response): 17 s on 16 vCPUs (AMD EPYC).", "pydefect, finite-size charge corrections, 26 runs: 2 to 4 s each on 4 vCPUs, summing to 66 s.", "Our DFT code, r²SCAN single point, 6 runs (56 atoms, 1 k-point): from 27 s to 2.1 min (spin-polarised, charged cell) on 4 vCPUs (Intel Xeon), summing to 6.2 min.", "Its runs, timed or not, include those on the perfect crystal, and any on an element, but not those behind its hull of competing phases."]}}